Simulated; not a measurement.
{"formula": "KI", "space_group": "Fm-3m", "property": "the optical frequencies, with the atoms that move in each", "method": {"name": "lattice dynamics at Γ, starting from the crystal as relaxed in PBEsol", "program": "our DFT code", "run_in": "PBEsol", "as_run": ["Our DFT code calculated the vibrations at Γ by perturbation theory in PBEsol, for the relaxed crystal."], "in_general": "The harmonic frequencies at the zone centre of the primitive cell are calculated in the ground state's own method and magnetic order, for a metal or an insulator. They leave out the longitudinal shift, anharmonicity and the rest of the zone, so they can't show that a crystal is stable. Against 15 or more crystals' measurements, r²SCAN's and HSE06's highest frequency was typically 2 or 3% off, more if soft. Our DFT code gives the force constants, or VASP the forces on displaced atoms, from which our own scripts take them. The scripts impose the crystal's symmetry and the acoustic sum rule, and find the modes."}, "notes": ["Our DFT code calculated the vibrations at Γ by perturbation theory in PBEsol, for the relaxed crystal."], "values": {"lowest_optical_vibration_at_Γ_in_cm⁻¹": 99, "highest_vibration_at_Γ_without_the_longitudinal_shift_in_cm⁻¹": 99}, "structure": {"cell": {"a": 7.007}, "sites": [["K", "4a", 0, 0, 0], ["I", "4b", 0.5, 0.5, 0.5]], "relaxed_in": "PBEsol", "starting_structure": "a measured one from the Crystallography Open Database"}, "notes_on_the_results": {"notes": ["Optical vibrations at Γ in cm⁻¹: 99 (×3). Its kinetic energy is 76% K and 24% I. In a polar crystal these are the transverse frequencies.", "Each element's frequency in cm⁻¹, if one of its atoms moved in every primitive cell, all in step, with the other atoms held, as a root mean square over sites and directions: K 87 and I 48. The root mean square of all the frequencies at Γ, with the three acoustic ones as zero, is 70 cm⁻¹."]}, "run_times": {"this_calculation": ["Our DFT code, PBEsol DFPT Γ-point phonons with their ground state (2 atoms, 5×5×5 k-mesh): 4 s on 4 vCPUs (Intel Xeon)."]}}